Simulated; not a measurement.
{"property": "formation energy and charge levels of a defect in a 2D semiconductor or insulator", "host": "monolayer WSe₂ (2H) under 2% biaxial tension", "formula": "WSe2", "defect": "an adatom of Ni", "symbol": "Ni_ad", "series": ["Adatoms on monolayer WSe₂ under 2% biaxial tension, with what is put in changing", "Ni_ad in monolayer WSe₂, with the biaxial strain changing"], "method": "Plane-wave PAW DFT in our DFT code, on a free-standing monolayer that repeats only in its plane, with no symmetry and no vibrations. r²SCAN+rVV10 made 84 rough relaxations in a cell of 48 sites at one k-point, from different sites, remade bonds, random moves and net spins, and from the lowest neutral shapes among 120 relaxations in the learned potential PET-MAD and in another. r²SCAN+rVV10 relaxed the lowest few at each charge in the main cell of 108 sites at Γ, and HSE06, which has no dispersion here, relaxed the lowest few of those, and each charge's shape at the next. r²SCAN+rVV10 also tried HSE06's lowest. rev-vdW-DF2 relaxed only r²SCAN+rVV10's lowest, or failing that HSE06's. Each of these three functionals has its own lattice, which is strained and held. Forces were brought under 0.025 eV/Å. The charges from −2 to +2 were tried. The screened hybrid is a single point on HSE06's structure. It is r²SCAN with a share of exact exchange that follows the sheet's calculated screening, from 6% at short range to 100% at long range. Spin–orbit coupling is only in the values that name it, which are single points with any moment along the normal. Each listed charge's lowest state in the main cell was tested by our DFT code's search for lower electronic states. A charged cell is corrected to a lone defect by our own form of the dielectric-slab correction (after Komsa and others, Phys. Rev. X 4, 031044), with r²SCAN+rVV10's static polarisabilities and the far atoms' potentials.", "lab_check_and_known_error": "This kind missed its lab check for levels, sites and ionisation energies, and passed it for the type of doping. The levels were measured by tunnelling in Mo and W dichalcogenides on substrates, while these sheets are free, and are themselves uncertain by 0.1 to 0.35 eV. With spin–orbit shifts added, HSE06's one-electron levels missed 21 measured depths by 0.30 eV on average (14% of the gap, against a mark of 10%), mostly by being shallower, and ordered 87% of clearly different pairs rightly. Its charge transition levels missed 12 by 0.29 eV (15%), the screened hybrid's by 0.27 (14%), and both ordered only 55% rightly. HSE06 had the measured type of doping in 24 of 26 cases, and the site, shape or spin in 10 of 14, some of them measured on thicker crystals, and two hosts' ionisation energies missed by 3% on average. Before doubtful measurements were set aside those were 25 of 29, 10 of 15 and, for three hosts, 6%. No formation energy was checked against a measurement. In r²SCAN+rVV10, and mostly in Mo and W dichalcogenides, a cell about twice as large moved formation energies and levels by 0.02 eV on average (under 1% of the mean energy or gap), though a shallow carrier's can move by 0.2. In that functional VASP repeated 49 formation energies to 0.02 eV on average (0.7% of their mean size), and 99 levels to under 0.01 eV (0.3% of the gap). In 59 cases from across this kind, a search with three times the starts found an HSE06 state that was over 0.1 eV lower (4% of a typical gap) at 10 of 195 charges, by up to 0.85 eV, though at none in a Mo or W dichalcogenide.", "definitions": "A defect counts as named while its guests stay near their sites and no other atom leaves its own by most of a bond. Other defects of the same atoms, such as swaps, weren't searched in full. Charge transition levels are thermodynamic, between the lowest shapes and spins found at each charge, and include the weakly screened energy of charging a sheet in vacuum. Of the band gaps, only the screened hybrid's and G₀W₀'s have that energy too, so a level just beyond another method's edge (a negative depth) can be inside a free sheet's gap. The screened hybrid's depths can be a few tenths of an eV too large, as its gap is mostly wider than G₀W₀'s and lacks spin–orbit coupling. A substrate or a dielectric would narrow the gap, and make donors and acceptors shallower. A carrier spreads over the cell if its mean weight on the outer half of the atoms is over 60% of that on all. A charge that is only such a carrier isn't counted, and a method that doesn't hold a charge has no value for its levels. A defect that is positive at mid-gap acts as a donor, and one that is negative as an acceptor, while a neutral one may still be a deep trap. There two charges are given where a level lies within 0.1 eV, and a neutral defect's spread carrier counts as given up. The screening length is 2π times the in-plane polarisability. One-electron levels are Kohn–Sham eigenvalues above that method's valence band, aligned by the far atoms with no charge correction. They're among the ten bands on either side of the last filled one, less those that spread over the cell. Without spin or spin–orbit coupling each holds two electrons. HSE06's solid reservoirs have r²SCAN+rVV10's cells, which are scaled to its own minimum unless they hold layers, chains or molecules. In a limit that is rich in one of the host's elements, the monolayer sets the other's, and no further compound is considered. A method in which the monolayer is unstable against its elements has no such limits. Heights count from the bent sheet, and nearest atoms are in Å from the defect's middle, with z along the normal. Moments are Hirshfeld's. A small v is a vacancy.", "notes": ["The functionals differ over magnetic metals, and HSE06 suits them least, so formation energies from metallic Ni are less sure, though the levels don't rest on that. In HSE06, r²SCAN+rVV10 and rev-vdW-DF2 that metal has 0.9, 0.7 and 0.6 μB, and a cohesion of 3.4, 4.8 and 4.9 eV an atom.", "In HSE06 and r²SCAN+rVV10 neutral Ni_ad is metastable, since the same atoms are lower as another defect, which is described at the end. No barrier between them was calculated, and no other neutral value is of that form.", "At the charge +2, HSE06 didn't hold a further hole at the defect.", "At the charge -1, r²SCAN+rVV10 didn't hold a further electron at the defect.", "At the charge -2, r²SCAN+rVV10 didn't hold a further electron at the defect."], "host_values": {"lattice_constants_Å": {"HSE06": [3.353], "r²SCAN+rVV10": [3.365], "rev-vdW-DF2": [3.37]}, "bonds_in_HSE06_Å": {"W–Se": [2.54]}, "band_gap_eV": {"HSE06": 1.79, "screened hybrid": 2.29, "r²SCAN+rVV10": 1.46, "rev-vdW-DF2": 1.37, "r²SCAN+rVV10 with spin–orbit coupling": 1.17}, "valence_band_from_the_vacuum_eV": {"HSE06": -5.56, "screened hybrid": -5.84, "r²SCAN+rVV10": -5.44, "rev-vdW-DF2": -5.41, "r²SCAN+rVV10 with spin–orbit coupling": -5.17}, "static_screening_length_in_r²SCAN+rVV10_Å": 45.5, "formation_energy_eV_per_formula_unit": {"HSE06": -1.91, "r²SCAN+rVV10": -1.59, "rev-vdW-DF2": -1.45}}, "formation_energy_when_neutral_eV": {"caution": "Some of these results are doubtful; see the notes after them.", "from fcc Ni": {"HSE06": 1.92, "r²SCAN+rVV10": 2.15, "rev-vdW-DF2": 1.98}, "notes_on_the_results": {"caution": ["At the charge 0 the same atoms were 0.3 eV lower as another defect, in r²SCAN+rVV10, which isn't counted."]}}, "energy_released_as_the_free_neutral_atom_joins_the_sheet_eV": {"HSE06": 1.45, "r²SCAN+rVV10": 2.7, "rev-vdW-DF2": 2.9}, "charge_with_the_Fermi_level_at_mid_gap": {"HSE06": "0", "screened hybrid": "0", "r²SCAN+rVV10": "0", "rev-vdW-DF2": "0"}, "charges_stable_within_the_gap": {"HSE06": [1, 0], "screened hybrid": [1, 0]}, "charge_transition_levels": [{"transition": "(+1/0)", "caution": "Some of these results are doubtful; see the notes after them.", "from_the_vacuum_eV": {"HSE06": -4.87, "screened hybrid": -5.37, "r²SCAN+rVV10": -5.53, "rev-vdW-DF2": -5.7, "r²SCAN+rVV10 with spin–orbit coupling": -5.51}, "above_the_valence_band_eV": {"HSE06": 0.69, "screened hybrid": 0.47, "r²SCAN+rVV10": -0.09, "rev-vdW-DF2": -0.29, "r²SCAN+rVV10 with spin–orbit coupling": -0.34}, "below_the_conduction_band_eV": {"HSE06": 1.1, "screened hybrid": 1.81, "r²SCAN+rVV10": 1.55, "rev-vdW-DF2": 1.66, "r²SCAN+rVV10 with spin–orbit coupling": 1.51}, "notes_on_the_results": {"caution": ["At the charge 0 the same atoms were 0.3 eV lower as another defect, in r²SCAN+rVV10, which isn't counted."]}}], "agreement_of_the_methods": "HSE06, r²SCAN+rVV10 and rev-vdW-DF2 agree on the sign of the formation energy from the elements, and span 0.23 eV, or 11% of the largest. HSE06, screened hybrid, r²SCAN+rVV10 and rev-vdW-DF2 agree on its charge at mid-gap. From the vacuum, the 4 functionals' (+1/0) levels span 0.83 eV, or 46% of HSE06's gap.", "states": [{"charge": 1, "method": "HSE06", "net_spin_μB": 1, "structure": "One Ni lies 1.20 Å beyond the sheet's outer plane of atoms, in line with a site of W along the normal, with 3 Se at 2.35 (×2) and 2.37 Å and 1 W at 2.81 Å.", "largest_moments_μB": ["Ni 0.95"], "Bader_charges_e": ["Ni +0.51"], "one_electron_levels_in_the_gap_eV": {"HSE06": [], "r²SCAN+rVV10 with spin–orbit coupling": ["0.09: empty"]}, "charge_correction_eV": 0.79, "nearest_atoms": ["Ni 0.00 0.00 2.88", "Se 0.04 2.03 1.69", "Se -1.73 -1.05 1.69", "Se 1.78 -1.03 1.70", "W 0.02 -0.01 0.08"]}, {"charge": 0, "method": "HSE06", "net_spin_μB": 0, "structure": "One Ni lies 0.94 Å beyond the sheet's outer plane of atoms, in line with a site of W along the normal, with 3 Se at 2.23 Å and 1 W at 2.55 Å.", "Bader_charges_e": ["Ni +0.13"], "one_electron_levels_in_the_gap_eV": {"HSE06": ["0.08: filled, 42% on W, 29% on Ni, 29% on Se"], "r²SCAN+rVV10 with spin–orbit coupling": []}, "nearest_atoms": ["Ni 0.00 0.00 2.62", "Se 0.00 2.04 1.72", "Se 1.77 -1.02 1.72", "Se -1.77 -1.02 1.72", "W 0.00 0.00 0.07"], "next_states_found": [{"higher_by_eV": {"HSE06": 0.59}, "net_spin_μB": 2, "structure": "One Ni lies 1.24 Å beyond the sheet's outer plane of atoms, in line with a site of W along the normal, with 3 Se at 2.36 (×2) and 2.38 Å and 1 W at 2.86 Å."}]}], "lowest_neutral_shapes_of_the_search": [{"method": "r²SCAN+rVV10, roughly, in the small cell", "above_the_lowest_eV": 0.0, "net_spin_μB": 0, "structure": "One Ni lies 0.91 Å beyond the sheet's outer plane of atoms, in line with a site of W along the normal, with 3 Se at 2.22 Å and 1 W at 2.54 Å."}, {"method": "r²SCAN+rVV10, roughly, in the small cell", "above_the_lowest_eV": 1.15, "net_spin_μB": 2, "structure": "One Ni lies 1.18 Å beyond the sheet's outer plane of atoms, in line with a site of W along the normal, with 3 Se at 2.32 (×2) and 2.34 Å and 1 W at 2.80 Å."}, {"method": "r²SCAN+rVV10, roughly, in the small cell", "above_the_lowest_eV": 1.49, "net_spin_μB": 2, "structure": "One Ni lies 1.49 Å beyond the sheet's outer plane of atoms, in a hollow, with 3 Se at 2.42 (×2) and 2.45 Å."}, {"method": "r²SCAN+rVV10, roughly, in the small cell", "above_the_lowest_eV": 1.84, "net_spin_μB": 0, "structure": "One Ni lies 2.03 Å beyond the sheet's outer plane of atoms, in line with a site of Se along the normal, with 1 Se at 2.07 Å."}], "the_same_neutral_atoms_as_another_defect": {"lower_by_eV": {"HSE06": 0.04, "r²SCAN+rVV10": 0.28}, "method": "HSE06", "net_spin_μB": 0, "structure": "One Ni lies 0.94 Å from the sheet's middle plane, in a hollow, with 3 Se at 2.27 Å and 3 W at 2.33 Å."}, "run_times": ["r²SCAN+rVV10 single point in our DFT code (48 atoms): 22 s on 4 vCPUs (AMD EPYC).", "r²SCAN+rVV10 rough relaxations of the search, up to eight in turn, in our DFT code, 15 runs (49 atoms): 91 to 9,625 s each on 4 vCPUs (AMD EPYC 9755).", "relaxations with a learned potential, and not DFT (49 atoms): 3 s on one shared H100.", "relaxations with the learned potential PET-MAD, and not DFT (49 atoms): 104 s on 16 vCPUs (AMD EPYC).", "r²SCAN+rVV10 single point in our DFT code, 4 runs (108 to 109 atoms): 34 to 196 s each on 16 vCPUs (AMD EPYC, Intel Xeon 6975P-C).", "r²SCAN+rVV10 relaxation in our DFT code, 7 runs (109 atoms): 84 to 573 s each on 16 vCPUs (AMD EPYC 9755, Intel Xeon 6975P-C).", "HSE06 single point in our DFT code (108 atoms): 14 s on one H200.", "HSE06 relaxation in our DFT code, 8 runs (109 atoms): 13 to 55 s each on one H100.", "r²SCAN+rVV10 search for a lower electronic state in our DFT code, 3 runs (109 atoms): 645 to 1,025 s each on 16 vCPUs (AMD EPYC 9755, Intel Xeon 6975P-C).", "HSE06 search for a lower electronic state in our DFT code, 3 runs (109 atoms): 60 to 83 s each on one H100.", "screened hybrid single point in our DFT code (108 atoms): 32 s on one H200.", "screened hybrid single point with a search for a lower electronic state in our DFT code, 2 runs (109 atoms): 45 to 180 s each on one H100.", "rev-vdW-DF2 single point in our DFT code (108 atoms): 33 s on 16 vCPUs (AMD EPYC).", "rev-vdW-DF2 relaxation with a search for a lower electronic state in our DFT code, 2 runs (109 atoms): 128 to 286 s each on 16 vCPUs (Intel Xeon 6975P-C).", "r²SCAN+rVV10 spin–orbit single point in our DFT code (108 atoms): 16 s on one H200.", "r²SCAN+rVV10 spin–orbit single point with a search for a lower electronic state in our DFT code, 2 runs (109 atoms): 25 to 92 s each on one H100."]}